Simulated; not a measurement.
{"formula": "Ca2Ni4InGe3", "space_group": "P-4m2", "property": "orbital make-up of the electronic states", "method": {"name": "r²SCAN, with Löwdin's projections of the states", "program": "our DFT code", "known_error": "In our tests on 61 crystals, our DFT code and VASP agreed within 0.05 eV on a centre and 1 point on a share nine times in ten, but another choice of orbitals often changes a share by 10 to 60% of itself, and typically moves a centre by 0.1 eV, or by 0.3 for an early metal's d and 0.7 for a metal's p."}, "notes": ["Our DFT code projects the states on free atoms' orbitals, made orthogonal by Löwdin's method, and our own script averages over energy, so counts and shares are approximate.", "A shell's centre is the mean energy of the middle 80% of its filled states, over all its element's atoms, and its marks are the means around their 10% and 90% points. Its count includes its share of the bonds, so a formally empty shell has one too.", "Energies are from the Fermi level, and states are counted down to −12 eV, or −17 for In 5s, In 5p, Ge 4s and Ge 4p. A shell may have gaps between its marks, so its centre is a mean and needn't be a level. Weight in a distant band can pull a mark far out, and the centre too.", "Densities of states are of both spins, and are converged to about 5%, except beside narrow peaks and in dips. Those at the Fermi level are averaged over about 0.1 eV, so beside a steep edge they take in its tail.", "The rest of the states lies in shells that aren't named, such as most elements' outer s, or in no orbital, as between the atoms. Most metals' empty p shells aren't projected on, so their neighbours' counts and shares take in part of that weight.", "The empty d shell of Ca is projected on for the shares, and not for the counts.", "The d shell of Ca is wide enough to take in part of the neighbours' states, so its weight at the Fermi level can be too high.", "These states are calculated without spin–orbit coupling, which would split In 5p."], "values": {"filled_shells": {"Ni 3d": {"electrons_per_atom": 8.9, "centre_eV": -1.9, "lower_mark_eV": -3.2, "upper_mark_eV": -0.9}, "In 5s": {"electrons_per_atom": 1.3, "centre_eV": -6.02, "lower_mark_eV": -9.6, "upper_mark_eV": -2.1}, "In 5p": {"electrons_per_atom": 2.4, "centre_eV": -3.46, "lower_mark_eV": -9.2, "upper_mark_eV": -0.5}, "Ge 4s": {"electrons_per_atom": 1.5, "centre_eV": -8.96, "lower_mark_eV": -10.4, "upper_mark_eV": -4.2}, "Ge 4p": {"electrons_per_atom": 3.3, "centre_eV": -3.24, "lower_mark_eV": -5.4, "upper_mark_eV": -0.7}}, "states_at_the_fermi_level_per_eV_per_atom": 0.57, "mean_states_per_eV_per_atom_in_ranges_from_the_fermi_level": {"−1.5 to 0 eV": 0.79, "−0.3 to 0 eV": 0.67, "0 to 0.3 eV": 0.53, "0 to 1.5 eV": 0.41}, "shares_at_the_fermi_level_percent": {"Ni 3d": 44, "Ge 4p": 25, "Ca 3d": 14, "In 5p": 8, "Ge 4s": 2, "In 5s": 1, "the rest": 7}, "states_at_the_fermi_level_per_eV_per_atom_of_its_element": {"Ca 3d": 0.39, "Ni 3d": 0.62, "In 5s": 0.047, "In 5p": 0.43, "Ge 4s": 0.039, "Ge 4p": 0.47}}, "structure": {"cell": {"a": 4.138, "c": 9.888}, "sites": [["Ca", "2g", 0, 0.5, 0.239], ["Ni", "1a", 0, 0, 0], ["Ni", "1b", 0.5, 0.5, 0], ["Ni", "2g", 0, 0.5, 0.6454], ["In", "1c", 0.5, 0.5, 0.5], ["Ge", "1d", 0, 0, 0.5], ["Ge", "2g", 0, 0.5, 0.8817]], "relaxed_in": "r²SCAN", "starting_structure": "a calculated one from the Alexandria database"}, "ground_state": {"method": "r²SCAN", "program": "our DFT code", "energy_above_hull_meV_per_atom": 50, "magnetic_order": "none"}, "notes_on_the_results": {"notes": ["Within 1.5 eV of the Fermi level the density of states, per eV and atom and averaged over about 0.1 eV, is highest (2.73) at the lower end of that range. Within 1.5 eV of the Fermi level it is lowest (0.32) at +1.25 eV."]}, "run_times": {"this_property": ["Our DFT code, r²SCAN single point with density of states, 2 runs (10 atoms, 324 k-points, 1,792-point k-mesh for the density of states): 32 s each on 16 vCPUs (AMD EPYC).", "Of these, the runs added for the analysis of the shells (methods run: r²SCAN) used 8.5 vCPU-minutes.", "Of these, the runs added for the analysis of the Fermi level (methods run: r²SCAN) used 8.5 vCPU-minutes.", "A calculation may also rest on runs that weren't added for it."]}}